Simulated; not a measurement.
{"subject": "InP with C on 1.56% of the In sites (3.1×10²⁰ cm⁻³)", "series": ["Dopants on 1.56% of the In sites of InP (3.1×10²⁰ cm⁻³)", "C on In in InP"], "host": {"name": "InP", "space_group": "F-43m", "conventional_vectors_ang": {"a": [5.886, 0.0, 0.0], "b": [0.0, 5.886, 0.0], "c": [0.0, 0.0, 5.886]}, "about": "Its lattice was relaxed beforehand in our DFT code, with r²SCAN+rVV10.", "conduction_edge_at": "Γ", "valence_edge_at": "Γ"}, "cell": {"about": "One neutral dopant in a periodic cell with the undoped lattice, so the dopants form an ordered array, all of them substitutional, with no pairs, clusters or compensating defects. It doesn't show whether so much can be dissolved, or how much of it would be active in a real sample. In particular, one neutral dopant can't form a negative DX centre by taking another's electron.", "formula": "In63P64C", "nearest_dopants_apart_ang": 16.6, "vectors_ang": [[0.0, 11.771, 11.771], [11.771, 0.0, 11.771], [11.771, 11.771, 0.0]]}, "structure": {"method": "r²SCAN in VASP 6.6.1 (our patched build), on a k-mesh of 3×3×3, through Γ, with our own optimiser. PBEsol first relaxed 6 starts with no symmetry in a cell of 64 atoms: the dopant on its site, with its neighbours moved out or in, with a bond broken in either of two ways, and shaken. r²SCAN then relaxed the lowest few there, each with the symmetry that it nearly had, and the best once more with no symmetry and a bond stretched. The lowest, and up to three others that might be lower at this concentration, were then relaxed in this cell. A form with less symmetry is taken only if it's lower by about 0.03 eV. In r²SCAN, a dopant whose valence differs from the replaced atom's began with a moment, and unless one is given lost it, or was lower without it. A hybrid's own relaxation, which wasn't run, might trap a carrier that this leaves free.", "site": "In site, beside 4 P", "point_group": "3m", "keeps_the_site's_symmetry": false, "dopant's_move_ang": 0.71, "bonds_ang": ["P 1.865", "P 1.865", "P 1.865", "P 3.099"], "moment_bohr_magnetons": 1.0, "the_replaced_atom's_bonds_ang": ["P 2.549", "P 2.549", "P 2.549", "P 2.549"], "atoms_near_the_dopant_ang": ["C 0.000 0.000 0.000", "P 0.843 -1.434 -0.843", "P -1.434 0.843 -0.843", "P 0.843 0.843 1.434", "P -1.789 -1.789 1.789", "In 2.514 2.514 0.343", "In -0.343 2.514 -2.514", "In 2.514 -0.343 -2.514", "In 2.404 -0.463 3.210", "In -3.210 -0.463 -2.403", "In -0.463 2.404 3.210", "In -3.210 2.404 0.463", "In -0.463 -3.210 -2.403", "In 2.404 -3.210 0.463"], "other_forms": [{"energy_over_it_eV": 0.21, "site": "In site, beside 4 P", "point_group": "-43m", "keeps_the_site's_symmetry": true, "dopant's_move_ang": 0.0, "bonds_ang": ["P 2.022", "P 2.022", "P 2.022", "P 2.022"]}], "notes": ["Another site or form lies close, and the other methods might prefer it."]}, "lattice_strain": {"method": "r²SCAN in VASP 6.6.1 (our patched build): the doped cell's stress, less the undoped cell's and corrected for the plane waves' cutoff and the forces left on its atoms, over the host's stiffness. This is the strain that would free the cell, to first order, averaged over the dopant's orientations. It includes the free carriers' own effect. The bands below are at the undoped lattice, and the gap's further change is the undoped host's under this strain, in r²SCAN.", "known_error": "Against measured lattices, for 17 dopants in Si, Ge, diamond, GaAs, GaSb and two oxides, the median error in the strain over the dopants' density was 0.25 Å³, or 9%, with every sign right, which passed our check. In those oxides, Nb's in SrTiO₃ was 1% too large, and Sn's in In₂O₃ 37% too small. It has no layered host.", "mean_linear_strain_percent": -0.284, "linear_strain_over_the_dopants'_density_ang3": -9.26, "gap's_further_change_eV": 0.05}, "bands": {"method": "Each method is a self-consistent run in VASP 6.6.1 (our patched build) on the structure above, with a Gaussian smearing of 0.08 eV and no spin–orbit coupling. Our own script unfolds its orbitals by projecting them on the host's Bloch states. A doped cell's band edge is where most of the weight of the host's edge state has gone, so the dopant's own states may lie in the gap beyond it. Where the dopant splits degenerate states, an edge or valley is the mean of those that fold onto one k-point of the cell. Changes are from the same cell with no dopant, and an edge's own shift is against the mean potential at the cores of the host's atoms beyond the dopant's neighbours. A share on an atom is that of the weight within all the atoms' spheres. Carriers count as free where over half of their orbital (or 35%, if that gives a whole number of them) lies on the host's few states nearest the edge, or nearly all on its nearest dozen, and the edge itself holds some. Two filled orbitals that share one such state evenly count as one. The plane waves reach 430 eV, with the PAW files C_GW, In_d_GW and P_GW. Levels are from the doped cell's valence edge, and their ranges are over the k-points that were run. The dopant's own are the states with over a quarter of their weight on it, within the energies that were looked at. For these levels, an edge that isn't well defined is taken as the undoped cell's, aligned by the potential at the cores, or, in a cell with no free carriers or partly filled band, as its lowest empty level, if that is higher.", "known_error": "Which of a dopant's carriers are bound, and its own levels, weren't checked against measurements, and one dopant in a cell can't be a mixture of charge states. Mo on 6.25% of In₂O₃'s In sites has no free electrons here in HSE06, though measured Mo-doped films have 2 to 5×10²⁰ cm⁻³. In our tests on F in ZnO and Al in Si, a cutoff of 620 eV with finer grids moved the meta-GGAs' change of gap, Fermi level and mass by at most 1%. For Al in 54 atoms of Si, a finer k-mesh moved HSE06's by 3%, 1% and under 1%. The array's shape matters. For 147 dopants in two shapes of cell, scaled to one concentration, r²SCAN's change of gap differed by a median of 0.012 eV (28% of it), and for one in ten by over 0.04 eV, or more than its own size. ", "r²SCAN, a meta-GGA": {"k_mesh": "3×3×3, through Γ", "spin": "It was started with a moment, and the array's moments are all parallel. An edge's level is the two spins' mean.", "outcome": "It gives no free carriers.", "moment_bohr_magnetons": {"cell": 1.0, "in_the_dopant's_sphere": 0.33, "in_its_neighbours'": 0.02}, "conduction_edge": {"shift_eV": -0.195, "weight_kept_percent": 61, "on_the_dopant_percent": 2.8, "split_in_the_minority_spin_between": [{"shift_eV": -0.177, "weight_percent": 61}, {"shift_eV": 0.044, "weight_percent": 17}, {"shift_eV": 0.427, "weight_percent": 18}], "minority_spin_over_majority_eV": 0.037}, "valence_edge": {"note": "It isn't well defined, since the dopant spreads its weight over levels that lie well apart.", "split_in_the_majority_spin_between": [{"shift_eV": -0.09, "weight_percent": 15}, {"shift_eV": -0.011, "weight_percent": 63}, {"shift_eV": 0.3, "weight_percent": 15}]}, "gap_between_the_cell's_filled_and_empty_bands_at_the_k_points_run_eV": 0.57, "impurity_bands_in_the_gap": [{"spin": "majority", "mean_eV": 0.27, "range_eV": [0.19, 0.3], "filled_percent": 100, "on_the_dopant_percent": 25, "on_its_neighbours_percent": 19, "can_hold_electrons": 1}], "energies_looked_at_eV": [-1.1, 3.4]}, "TASK, a meta-GGA made for band gaps": {"k_mesh": "3×3×3, through Γ", "spin": "It was started with a moment, and the array's moments are all parallel. An edge's level is the two spins' mean.", "outcome": "It gives no free carriers.", "moment_bohr_magnetons": {"cell": 1.0, "in_the_dopant's_sphere": 0.36, "in_its_neighbours'": -0.01}, "conduction_edge": {"note": "It isn't well defined, since the dopant spreads its weight over levels that lie well apart.", "split_in_the_majority_spin_between": [{"shift_eV": -0.379, "weight_percent": 43}, {"shift_eV": 0.225, "weight_percent": 51}]}, "valence_edge": {"shift_eV": -0.004, "weight_kept_percent": 81, "on_the_dopant_percent": 0.8, "split_in_the_majority_spin_between": [{"shift_eV": -0.018, "weight_percent": 81}, {"shift_eV": 0.407, "weight_percent": 11}], "minority_spin_over_majority_eV": 0.027}, "gap_between_the_cell's_filled_and_empty_bands_at_the_k_points_run_eV": 0.84, "conduction_band_at_the_level_that_one_electron_for_each_dopant_would_reach": {"slope_over_the_undoped_band's": 0.97, "at_each_pair_of_k_points": [0.95, 0.95, 0.98], "with_only_the_seven_nearest_put_down_to_the_array": 0.96, "with_the_array's_own_slowing": 0.9, "weight_kept_percent": 62, "on_the_dopant_percent": 0.5, "on_the_replaced_atom_when_undoped_percent": 0.9}, "impurity_bands_in_the_gap": [{"spin": "majority", "mean_eV": 0.4, "range_eV": [0.34, 0.42], "filled_percent": 100, "on_the_dopant_percent": 28, "on_its_neighbours_percent": 21, "can_hold_electrons": 1}, {"spin": "minority", "mean_eV": 1.36, "range_eV": [1.26, 1.4], "filled_percent": 0, "on_the_dopant_percent": 29, "on_its_neighbours_percent": 16, "can_hold_electrons": 1}], "dopant's_own_levels": [{"shell": "p", "lies": "in the gap", "spin": "majority", "mean_eV": 0.4, "range_eV": [0.34, 0.41], "filled_percent": 100, "on_the_dopant_percent": 28}, {"shell": "p", "lies": "in the gap", "spin": "minority", "mean_eV": 1.37, "range_eV": [1.36, 1.4], "filled_percent": 0, "on_the_dopant_percent": 30}], "energies_looked_at_eV": [-1.1, 4.1]}, "LAK, a meta-GGA made for gaps and bonding": {"k_mesh": "3×3×3, through Γ", "spin": "It was started with a moment, and the array's moments are all parallel. An edge's level is the two spins' mean.", "outcome": "It gives no free carriers.", "moment_bohr_magnetons": {"cell": 1.0, "in_the_dopant's_sphere": 0.35, "in_its_neighbours'": 0.0}, "conduction_edge": {"note": "It isn't well defined, since the dopant spreads its weight over levels that lie well apart.", "split_in_the_minority_spin_between": [{"shift_eV": -0.329, "weight_percent": 18}, {"shift_eV": -0.159, "weight_percent": 46}, {"shift_eV": 0.313, "weight_percent": 33}]}, "valence_edge": {"shift_eV": 0.002, "weight_kept_percent": 80, "on_the_dopant_percent": 0.8, "split_in_the_majority_spin_between": [{"shift_eV": -0.009, "weight_percent": 80}, {"shift_eV": 0.377, "weight_percent": 11}], "minority_spin_over_majority_eV": 0.023}, "gap_between_the_cell's_filled_and_empty_bands_at_the_k_points_run_eV": 0.887, "conduction_band_at_the_level_that_one_electron_for_each_dopant_would_reach": {"slope_over_the_undoped_band's": 0.89, "at_each_pair_of_k_points": [0.95, 0.96, 0.82], "with_only_the_seven_nearest_put_down_to_the_array": 0.86, "with_the_array's_own_slowing": 0.79, "weight_kept_percent": 61, "on_the_dopant_percent": 0.6, "mostly_in_its_shell": "p", "on_the_replaced_atom_when_undoped_percent": 1.0}, "impurity_bands_in_the_gap": [{"spin": "majority", "mean_eV": 0.37, "range_eV": [0.33, 0.38], "filled_percent": 100, "on_the_dopant_percent": 28, "on_its_neighbours_percent": 22, "can_hold_electrons": 1}, {"spin": "minority", "mean_eV": 1.39, "range_eV": [1.27, 1.44], "filled_percent": 0, "on_the_dopant_percent": 28, "on_its_neighbours_percent": 15, "can_hold_electrons": 1}], "dopant's_own_levels": [{"shell": "p", "lies": "in the gap", "spin": "majority", "mean_eV": 0.37, "range_eV": [0.33, 0.38], "filled_percent": 100, "on_the_dopant_percent": 28}, {"shell": "p", "lies": "in the gap", "spin": "minority", "mean_eV": 1.41, "range_eV": [1.39, 1.44], "filled_percent": 0, "on_the_dopant_percent": 29}], "energies_looked_at_eV": [-1.2, 3.8]}, "no_result": {"HSE06": "It wasn't run in this cell."}, "agreement": "The methods agree on the number of free carriers."}, "run_times": ["PBEsol relaxation of a doped cell in VASP, 6 runs (64 atoms): 175 to 626 s each on 16 vCPUs (AMD EPYC, Intel Xeon).", "r²SCAN relaxation of a doped cell in VASP, 8 runs (64 to 128 atoms): 1,214 to 23,391 s each on 32 vCPUs (AMD EPYC, Intel Xeon).", "r²SCAN bands of the doped cell in VASP (128 atoms): 13,072 s on 32 vCPUs (AMD EPYC).", "r²SCAN bands of the undoped cell in VASP (128 atoms): 2,684 s on 32 vCPUs (Intel Xeon).", "TASK bands of the doped cell in VASP (128 atoms): 15,870 s on 32 vCPUs (AMD EPYC).", "TASK bands of the undoped cell in VASP (128 atoms): 6,221 s on 32 vCPUs (AMD EPYC).", "LAK bands of the doped cell in VASP (128 atoms): 14,790 s on 32 vCPUs (AMD EPYC).", "LAK bands of the undoped cell in VASP (128 atoms): 4,977 s on 32 vCPUs (AMD EPYC).", "r²SCAN stress of the doped cell in VASP (128 atoms): 17,592 s on 32 vCPUs (Intel Xeon).", "r²SCAN stress of the undoped cell in VASP (128 atoms): 6,086 s on 32 vCPUs (AMD EPYC)."]}